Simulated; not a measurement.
{"layers_of": "NH", "formula": "HN", "series": "Only the coverage changes.", "face": "TiN(100)", "about": "Part of a network of reactions for the thermal atomic layer deposition of TiN on itself. The slab was cut from the crystal at rev-vdW-DF2's lattice (a = 4.230 Å), and is 6.4 Å thick, with its lowest 50% of atoms held and N and Ti outermost. In rev-vdW-DF2 it had the lowest surface energy of 6 endings with the film's own formula, of 6 low-index faces that aren't polar, each in its smallest cell. In rev-vdW-DF2's tests of this slab with Cl, CO and an adatom, a finer k-mesh than the energies' moved an energy of adsorption by up to 0.03 eV (1.4%), a wider cell (where the site was the same) by 0.010 eV (0.5%), and more held layers by 0.12 eV (6.2%), where the percentages are of those energies' mean size. Its low work function can bring the program's warning of density in the vacuum, but 7.5 Å more vacuum moved the energies of NH₃, NH₂ and Br by under 0.001 eV (0.1% of their binding). Vibrations are taken on a rigid slab, so by the reduced mass the stretch of a bond to one of its N, other than H's, can be a quarter or more too low.", "method": "Plane-wave PAW DFT in our DFT code. rev-vdW-DF2 made the structures and vibrations, from starts that learned potentials proposed, and r²SCAN+rVV10, optB88-vdW and RPBE are single points on those structures. optB88-vdW is close kin to rev-vdW-DF2, so their agreement shows little. RPBE has no dispersion, so it binds large fragments too weakly, to the slab and to each other. A star marks what is adsorbed. Energies are electronic, with no zero-point energy unless they say so. PET-MAD ran with D3 dispersion. The slab is Ti48N48, with its lowest 48 atoms held, in a cell of 1.07 nm² by 22.5 Å, with a dipole correction. Its k-mesh is 2×2 shifted for structures and 3×3 for energies, which are extrapolated from a Gaussian smearing of 0.2 eV. Each energy had a search for lower electronic states. rev-vdW-DF2's also tested for a magnet, and the other methods have spin only where it found one. Each layer is the lowest that was found with every copy whole and touching the slab, and with no atom of the slab over about 1.8 Å from its site. It has to repeat with the cell, so an order that doesn't fit is missed. Copies may not come within bonding distance, of about 1.25 single bonds, except by metal, Si or B atoms, or as bare P. Nothing here tests a layer against breaking up, or against a compound of the film.", "known_errors": ["Against 9 binding energies of H, O and small molecules on Ru, Rh and Ir, derived from measurements, the mean absolute error was 0.33 eV (29% of the mean size) in rev-vdW-DF2, 0.49 (43%) in r²SCAN+rVV10, 0.33 (29%) in optB88-vdW and 0.29 (25%) in RPBE. In rev-vdW-DF2, all of them were too strong. RPBE's error is mostly that of NH₃ and two alkanes, which it binds too weakly or not at all. In rev-vdW-DF2, 7 differences between them of over 0.2 eV (0.61 on average) were 25% off, and 100% had the right sign. So rev-vdW-DF2 missed our pass mark (0.2 eV and 25%, with differences under 50% off and 85% right in sign). Trends between faces are barely tested. No measured case had a halogen, a precursor or a large ligand, or was on Mo or a compound.", "Against the 7 densest layers seen in vacuum on Ru and Rh, the mean absolute error was 0.10 of a layer (17% of the mean size) in rev-vdW-DF2, 0.14 (23%) in r²SCAN+rVV10, 0.10 (17%) in optB88-vdW and 0.08 (14%) in RPBE. Ours end where one more molecule binds by under 30 kT, partly at assumed temperatures, and Cl's and Br's were 56% and 31% too dense in rev-vdW-DF2, though slow sticking may limit the measured ones. Against 2 measured falls of binding with coverage on Ru, the mean absolute error was 0.18 eV (41% of the mean size) in rev-vdW-DF2, 0.15 (34%) in r²SCAN+rVV10, 0.18 (40%) in optB88-vdW and 0.07 (16%) in RPBE. So rev-vdW-DF2 met our pass mark (20% in the layers, and 0.2 eV and 50% in the falls). No measured case was of a large ligand, or on Mo or a compound.", "For 42 random fragments and faces, a search twice as long from another seed differed by 0.010 eV a copy on average over 216 counts (4% of their mean change with coverage), and 0.24 at worst, where no atom of the slab had moved by over 0.8 Å. Where one had, it was 0.037 eV a copy on average over 69 counts (11% of their mean change with coverage), and 0.23 at worst.", "In 54 random cases with no spin in the narrower cells, VASP's r²SCAN+rVV10 gave the changes in a copy's mean energy with coverage within 0.011 eV of this program's on average (2.4% of their mean size), and 0.05 eV at worst."], "search": "At each count the learned potential PET-MAD began 80 to 96 relaxations, of ordered and random arrangements and of changes to the lowest. Another learned potential also ranked the lowest, with short anneals. DFT relaxed up to 4 of each count, and a lower one may exist.", "reaction": "NH3(g) → NH* + H2(g)", "how_to_read": "A further copy's energy is the mean for those added since the row before. Structures have z from the clean slab's highest atom. Distances between copies leave out H. Only the last listed copy vibrates, with everything else still, and it needn't be a typical one.", "clean_face_in_rev-vdW-DF2": {"sides_Å": [[10.78, 0.0], [-4.15, 9.96]], "repeats_of_its_smallest_cell": 12, "work_function_eV": 3.17, "highest_atoms_Å": "Ti 2.91 7.05 -2.17; Ti 5.40 5.39 -2.17; Ti 7.89 3.73 -2.17; Ti -1.24 6.22 -2.17; Ti 1.25 4.56 -2.17; Ti 3.74 2.90 -2.17; Ti 6.23 1.24 -2.17; Ti 4.57 9.54 -2.17; Ti -0.40 2.08 -2.17; Ti 2.08 0.42 -2.17; Ti 0.42 8.71 -2.17; Ti 7.06 7.88 -2.17; N 2.50 9.13 -2.15; N 4.99 7.47 -2.14; N 7.48 5.81 -2.15; N -1.65 8.30 -2.14; N 0.84 6.64 -2.14; N 3.33 4.98 -2.15; N 5.82 3.32 -2.14; N 8.31 1.66 -2.14; N -0.82 4.15 -2.15; N 1.67 2.49 -2.15; N 4.16 0.83 -2.15; N 0.01 0.00 -2.14; Ti 2.50 9.13 -0.15; Ti 4.99 7.47 -0.15; Ti 7.48 5.81 -0.15; Ti -1.65 8.30 -0.15; Ti 0.84 6.64 -0.15; Ti 3.33 4.98 -0.15; Ti 5.82 3.32 -0.15; Ti 8.31 1.66 -0.15; Ti -0.82 4.15 -0.15; Ti 1.67 2.49 -0.15; Ti 4.16 0.83 -0.15; Ti 0.01 0.00 -0.15; N 2.91 7.05 0.00; N 5.40 5.39 0.00; N 7.89 3.73 0.00; N -1.23 6.22 0.00; N 1.25 4.56 0.00; N 3.74 2.90 0.00; N 6.23 1.24 0.00; N 4.57 9.54 0.00; N -0.41 2.07 0.00; N 2.08 0.41 0.00; N 0.42 8.71 0.00; N 7.06 7.88 0.00"}, "layers": [{"copies": 1, "per_nm²": 0.9, "each_further_copy_eV": {"rev-vdW-DF2": 0.63, "r²SCAN+rVV10": 0.51, "optB88-vdW": 0.45, "RPBE": 0.79, "range": "0.34 eV, 57% of their mean size (0.18 eV without RPBE)", "signs": "agree"}, "in_rev-vdW-DF2": {"copies_by_their_bonds": {"N to 1 Ti": 1}, "bonds_to_the_slab_Å": {"N–Ti": "1.72"}, "mean_bader_charge_e": -0.84, "work_function_eV": 3.57, "largest_move_of_a_slab_atom_Å": 0.6, "the_last_copy's_wavenumbers_cm-1": "159 162 485 486 774 3463", "structure_Å": "N 4.99 7.47 2.17; H 4.98 7.47 3.19"}}, {"copies": 4, "per_nm²": 3.7, "each_further_copy_eV": {"rev-vdW-DF2": 0.75, "r²SCAN+rVV10": 0.66, "optB88-vdW": 0.57, "RPBE": 0.95, "range": "0.38 eV, 52% of their mean size (0.18 eV without RPBE)", "signs": "agree"}, "mean_of_all_copies_eV": {"rev-vdW-DF2": 0.72, "r²SCAN+rVV10": 0.62, "optB88-vdW": 0.54, "RPBE": 0.91}, "in_rev-vdW-DF2": {"copies_by_their_bonds": {"N to 1 Ti": 4}, "bonds_to_the_slab_Å": {"N–Ti": "1.71"}, "to_the_nearest_other_copy_Å": "4.26", "mean_bader_charge_e": -0.78, "work_function_eV": 4.47, "largest_move_of_a_slab_atom_Å": 0.58, "the_last_copy's_wavenumbers_cm-1": "152 153 510 512 788 3462", "structure_Å": "N 8.33 1.65 2.14; H 8.29 1.67 3.16; N 7.46 5.82 2.14; H 7.51 5.79 3.16; N 4.14 0.84 2.14; H 4.19 0.81 3.16; N 0.86 6.63 2.14; H 0.82 6.65 3.16"}}, {"copies": 6, "per_nm²": 5.6, "each_further_copy_eV": {"rev-vdW-DF2": 1.14, "r²SCAN+rVV10": 1.07, "optB88-vdW": 0.96, "RPBE": 1.42, "range": "0.46 eV, 40% of their mean size (0.18 eV without RPBE)", "signs": "agree"}, "mean_of_all_copies_eV": {"rev-vdW-DF2": 0.86, "r²SCAN+rVV10": 0.77, "optB88-vdW": 0.68, "RPBE": 1.08}, "in_rev-vdW-DF2": {"copies_by_their_bonds": {"N to 1 Ti": 6}, "bonds_to_the_slab_Å": {"N–Ti": "1.70 to 1.71"}, "to_the_nearest_other_copy_Å": "3.34 to 4.11", "mean_bader_charge_e": -0.74, "work_function_eV": 4.72, "largest_move_of_a_slab_atom_Å": 0.56, "the_last_copy's_wavenumbers_cm-1": "141 150 510 516 791 3464", "structure_Å": "N 8.16 1.76 2.10; H 8.08 1.81 3.11; N 7.48 5.81 2.12; H 7.48 5.81 3.14; N 4.16 0.83 2.12; H 4.16 0.83 3.14; N 0.69 6.73 2.10; H 0.62 6.78 3.11; N 3.48 4.88 2.10; H 3.56 4.82 3.11; N 0.16 -0.10 2.10; H 0.24 -0.15 3.11"}}, {"copies": 8, "per_nm²": 7.5, "mean_of_all_copies_eV": {"rev-vdW-DF2": 0.9, "r²SCAN+rVV10": 0.85, "optB88-vdW": 0.78, "RPBE": 1.26}, "in_rev-vdW-DF2": {"copies_by_their_bonds": {"N to 1 Ti": 3, "N to 1 N and 2 Ti": 3, "N to 2 Ti": 2}, "bonds_to_the_slab_Å": {"N–N": "1.44", "N–Ti": "1.72 to 2.16"}, "to_the_nearest_other_copy_Å": "2.86 to 4.00", "mean_bader_charge_e": -0.7, "work_function_eV": 4.13, "largest_move_of_a_slab_atom_Å": 1.55, "the_last_copy_is_bonded": "N to 1 Ti", "the_last_copy's_wavenumbers_cm-1": "138 157 486 516 779 3465", "structure_Å": "N 8.19 1.73 2.15; H 8.01 1.94 3.14; N 3.53 6.54 1.16; H 3.01 6.80 2.02; N 1.73 3.96 1.14; H 1.50 4.56 1.96; N 0.71 6.69 2.13; H 0.43 6.75 3.11; N 5.08 9.02 1.22; H 4.63 9.44 2.05; N 0.59 0.79 2.00; H -0.19 1.05 2.62; N 3.61 1.24 1.94; H 3.71 0.56 2.70; N 7.38 5.87 2.11; H 7.30 5.93 3.13"}}, {"copies": 9, "per_nm²": 8.4, "mean_of_all_copies_eV": {"rev-vdW-DF2": 0.91, "r²SCAN+rVV10": 0.85, "optB88-vdW": 0.78, "RPBE": 1.27}, "in_rev-vdW-DF2": {"copies_by_their_bonds": {"N to 1 Ti": 4, "N to 1 N and 2 Ti": 3, "N to 2 Ti": 2}, "bonds_to_the_slab_Å": {"N–N": "1.44 to 1.45", "N–Ti": "1.72 to 2.16"}, "to_the_nearest_other_copy_Å": "2.82 to 3.93", "mean_bader_charge_e": -0.69, "work_function_eV": 4.21, "largest_move_of_a_slab_atom_Å": 1.54, "the_last_copy_is_bonded": "N to 1 Ti", "the_last_copy's_wavenumbers_cm-1": "136 158 489 521 777 3463", "structure_Å": "N 8.33 2.01 2.15; H 8.24 2.36 3.11; N 3.53 6.53 1.17; H 3.06 6.90 2.02; N 1.73 3.96 1.12; H 1.48 4.56 1.94; N 2.33 9.25 2.04; H 2.15 9.41 3.03; N 0.55 6.50 2.11; H 0.22 6.49 3.08; N 5.14 9.03 1.24; H 4.57 9.30 2.06; N 0.58 0.81 2.01; H -0.21 1.05 2.61; N 3.59 1.29 1.95; H 3.75 0.61 2.70; N 7.36 5.89 2.09; H 7.26 5.97 3.11"}}, {"copies": 10, "per_nm²": 9.3, "mean_of_all_copies_eV": {"rev-vdW-DF2": 0.95, "r²SCAN+rVV10": 0.89, "optB88-vdW": 0.82, "RPBE": 1.32}, "in_rev-vdW-DF2": {"copies_by_their_bonds": {"N to 1 Ti": 4, "N to 2 Ti": 3, "N to 1 N and 2 Ti": 3}, "bonds_to_the_slab_Å": {"N–N": "1.44 to 1.45", "N–Ti": "1.72 to 2.18"}, "to_the_nearest_other_copy_Å": "2.77 to 3.31", "mean_bader_charge_e": -0.69, "work_function_eV": 4.42, "largest_move_of_a_slab_atom_Å": 1.55, "the_last_copy_is_bonded": "N to 1 N and 2 Ti", "the_last_copy's_wavenumbers_cm-1": "453 485 675 760 1200 3232", "structure_Å": "N 4.75 3.96 1.76; H 5.20 4.67 2.36; N 1.63 3.91 1.17; H 1.35 4.49 1.98; N 3.56 6.58 1.22; H 3.14 7.04 2.05; N 3.58 1.29 1.92; H 4.12 2.09 2.32; N 7.39 5.93 2.07; H 7.36 6.04 3.09; N 0.51 6.46 2.12; H 0.16 6.48 3.08; N -3.59 10.69 2.00; H -4.26 10.80 2.77; N 8.17 2.04 2.11; H 8.04 2.38 3.07; N 2.28 9.18 2.03; H 1.93 9.31 2.98; N 5.11 9.03 1.24; H 4.54 9.30 2.06"}}], "denser_layers": "With 11 copies PET-MAD's relaxations left no such layer: two copies came within bonding distance (22 starts); one of the slab's atoms left its site (10 starts). DFT didn't try that count. So the last row is where the search ended, and a real layer may saturate before or after it.", "unevenness": "In rev-vdW-DF2 these counts lie above patches of a thinner and a denser layer: 6 (0.19 eV a cell). Either the copies gather into islands, or the denser layer rebuilds the face, or the cell or the search missed a lower arrangement.", "whether_the_methods_agree_on_further_copies": {"margin_eV": 0.05, "on_each_member's_sign": {"agree": 3, "disagree": 0}, "on_each_pair's_order": {"agree": 3, "disagree": 0}}, "doubts": ["Some of these results are doubtful; see the notes after them."], "notes_on_the_results": {"doubts": ["With 10 in the cell, the vibrating copy is bonded to a light atom of the slab, which is held still. By the reduced mass that can put the bond's stretch a quarter or more too low.", "With 8, 9, 10 in the cell, atoms of the slab move by up to 1.6 Å, which the listed structures don't show. So those energies include a lifting of atoms or a rebuilding of the face, which wasn't searched for itself. They can lie several eV a cell above the lowest, so no further copy's energy is listed between such a row and the next."]}, "run_times": ["a search for a fragment's layers with the learned potential PET-MAD (120 atoms): 3,288 s on 16 vCPUs (AMD EPYC).", "anneals by molecular dynamics, and relaxations with a learned potential, and not DFT, 6 runs (98 to 116 atoms): 82 to 194 s each on one shared H100.", "relaxations with a learned potential, and not DFT, 6 runs (98 to 116 atoms): 1 to 2 s each on one shared H100.", "rev-vdW-DF2 relaxation of a slab in our DFT code, 23 runs (96 to 116 atoms): 51 to 277 s each on 16 vCPUs (AMD EPYC, Intel Xeon).", "rev-vdW-DF2 single point on a slab in our DFT code, with a search for lower electronic states, 8 runs (96 to 116 atoms): 50 to 492 s each on 16 vCPUs (AMD EPYC, Intel Xeon).", "r²SCAN+rVV10 single point on a slab in our DFT code, with a search for lower electronic states, 7 runs (96 to 116 atoms): 131 to 215 s each on 16 vCPUs (AMD EPYC).", "optB88-vdW single point on a slab in our DFT code, with a search for lower electronic states, 7 runs (96 to 116 atoms): 49 to 217 s each on 16 vCPUs (AMD EPYC, Intel Xeon).", "RPBE single point on a slab in our DFT code, with a search for lower electronic states, 7 runs (96 to 116 atoms): 45 to 156 s each on 16 vCPUs (AMD EPYC, Intel Xeon).", "rev-vdW-DF2 force constants of an adsorbate by finite differences in our DFT code, 6 runs (98 to 116 atoms): 152 to 688 s each on 16 vCPUs (AMD EPYC, Intel Xeon)."]}